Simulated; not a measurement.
{"conductor": "MoSi2 (C11b)", "boundary": "(112)[1-10] symmetric tilt boundary", "disorientation_deg": 60, "guest": "Ni in place of Si", "series": ["The resistance that guests add to the (112)[1-10] symmetric tilt boundary of MoSi2 (C11b)", "The resistance that Ni adds to conductors' grain boundaries"], "method": "Landauer transmission at zero bias between two semi-infinite perfect crystals, from plane-wave PAW DFT in our DFT code, in r²SCAN, PBEsol and LAK (the meta-GGA of Lebeda, Aschebrock and Kümmel), all on one structure. The junction's potential comes from a slab of 428 atoms, with about 25 Å or more of each crystal, k-points that span 38 Å or more, a Gaussian smearing of 0.1 eV and no search for lower electronic states. Each crystal's potential comes from a bulk run of its own. The plane waves fade out smoothly around 480 eV in r²SCAN, 360 eV in PBEsol and 570 eV in LAK. The conductance per area, G, is averaged over the electrons' energies at 300 K, with the atoms at rest, and is summed over 736 inequivalent k-points in r²SCAN, which the program refined. With G₁ and G₂ the perfect crystals' ballistic conductances, the specific resistance is 1/G − (1/G₁ + 1/G₂)/2, a formula that takes the arriving electrons' directions to be randomised. 1 fΩ m² is 10⁻¹⁵ Ω m². Those sizes and methods are of the cell with 1.22 guests per nm². The clean boundary has the same cutoffs, in its own repeat.", "structure_found_by": "The clean boundary is flat, ordered and at 0 K. 1,605 trials on interatomic potentials, ranked by the learned potential PET-MAD, proposed its forms, at the crystal's own composition. r²SCAN relaxed the best in a periodic bicrystal, whose boundaries are about 14 Å apart, and this is the lowest that ended soundly, or the simplest that ties with it. It was then set between two perfect crystals at r²SCAN's lattice, which were held at the offset of that bicrystal's grains, and r²SCAN relaxed the 21 Å between them again, in a slab with about 7 Å or more of each. At 1.22 guests per nm², a learned potential proposed the guest's sites, r²SCAN relaxed 4 of them, and the lowest sound one was taken. Every cell was relaxed as a bicrystal with guests at one of its two boundaries, whose grains could part and slide, and then between perfect crystals as the clean one was. The guests are an ordered array, and not a random one. The dilute guest had no moment over 0.1 μB, so no cell has spin.", "tests": "On 15 ordered grain boundaries in 11 conductors, 25 Å of each crystal in the slab changed the resistance by at most 0.5%. Relaxing a region about 10 Å thicker around each of those boundaries changed its resistance by at most 2%. As a second code, SIESTA with TBtrans repeated 200 of our smaller ordered boundaries in PBEsol, on the same structures and by the same formula. Of those, 95 had a guest, and 183 were drawn at random. It gave no result on 2 more. Our DFT code's whole resistance differed from SIESTA's by a median 1.3%, and by at most 20%. In seven null tests, in which the guest was the host's own atom in a shaken supercell, the resistance came within 1.5% of the clean boundary's, and our margin for a real change is twice that. Without the refined run, what the guests add in the main method moved by a median 0.2% of the clean boundary's resistance, and by at most 3%, in 51 cells of 19 cases. A null test at copper's coherent twin was then 3.6% off, so without that run the margin is 7% at a boundary that reflects under a tenth. None of those 51 cells was of this crystal.", "lab_check": "We found no usable measurement of what a known amount of an impurity adds to a boundary's resistance. On elemental metals' clean boundaries this method missed its lab check, as in earlier studies, since real polycrystals resisted up to several times as much.", "the_dilute_site": {"about": "In r²SCAN, PBEsol and RPBE, on r²SCAN's structures, scaled to each method's lattice, at a fixed length and at 0 K. A negative energy favours the boundary over the guest's lowest such site in the bulk. This crystal's defects settle slowly with the cell, but for Si sites at this twin the errors of the bulk's cell and of the boundary's mostly cancel. In 20 tests, twice the area moved such an energy by about 0.04 eV on average (3 to 6% of the mean size), and by 0.2 eV at most. The lab check above isn't of these energies.", "sort": "in place of Si", "distance_from_the_boundary's_plane_A": 0.0, "segregation_energy_eV": {"r²SCAN": -1.16, "PBEsol": -1.15, "RPBE": -1.06}}, "by_coverage": [{"guests_per_nm2": 1.22, "guests'_spacing_along_their_rows_and_between_those_A": [9.1, 9.1], "doubts": ["Some of these results are doubtful; see the notes after them."], "results": {"r²SCAN": {"specific_resistance_fOhm_m2": 47.0, "conductance_per_fOhm_m2": 0.01828, "perfect_crystal's_ballistic_conductance_per_fOhm_m2": 0.13, "percent_of_channels_reflected": 85.9, "program's_estimate_of_the_k_sum's_error_in_the_conductance_percent": 0.9}, "PBEsol": {"specific_resistance_fOhm_m2": 34.5, "conductance_per_fOhm_m2": 0.02414, "perfect_crystal's_ballistic_conductance_per_fOhm_m2": 0.144, "percent_of_channels_reflected": 83.3, "program's_estimate_of_the_k_sum's_error_in_the_conductance_percent": 1.0}, "LAK": {"specific_resistance_fOhm_m2": 63.8, "conductance_per_fOhm_m2": 0.01381, "perfect_crystal's_ballistic_conductance_per_fOhm_m2": 0.116, "percent_of_channels_reflected": 88.1, "program's_estimate_of_the_k_sum's_error_in_the_conductance_percent": 0.9}}, "clean_boundary's_specific_resistance_fOhm_m2": {"r²SCAN": 14.8, "PBEsol": 13.7, "LAK": 16.4}, "added_resistance_fOhm_m2": {"r²SCAN": 32.1, "PBEsol": 20.8, "LAK": 47.4}, "added_as_percent_of_the_clean": {"r²SCAN": 217, "PBEsol": 152, "LAK": 289}, "agreement": "All 3 methods with a value have it raise the resistance, by 152% to 289%.", "in_r²SCAN": {"guest's_neighbours_within_1.25_times_its_shortest_bonds_A": {"Si": [2.16, 2.23, 2.23], "Mo": [2.55, 2.55]}, "widening_over_the_clean_boundary_A": -0.04, "grains'_slide_from_the_start_A": 0.0, "largest_change_in_a_distance_under_3.5_A_from_the_start_A": 0.01, "guest's_Bader_charge_e": -0.76}, "notes_on_the_results": {"doubts": ["In r²SCAN and PBEsol and LAK this cell or the clean one lacks the second, refined self-consistent run, so their difference is less sure.", "That matters more in this crystal. ", "In the transmission's longer slab r²SCAN leaves a force of 0.11 eV/Å on a relaxed atom.", "In r²SCAN, PBEsol and LAK: a crystal has few channels. "]}}], "the_boundary": {"about": "In r²SCAN, for the clean boundary in the periodic bicrystal. A bond joins unlike atoms within 3.28 Å. An atom is disturbed if its neighbours lie, as a root mean square, over a tenth of the shortest bond from their places in either grain.", "lattice_constants_A": [3.202, 3.202, 7.818], "energy_J_m2": 1.623, "excess_volume_A3_per_A2": 0.39, "repeat's_area_A2": 20.5, "the_boundary's_plane_is": "a mirror", "disturbed_atoms_per_nm2": 34.2, "net_bonds_missing_per_nm2": 9.8, "shortest_distances_A": {"bicrystal": {"Mo–Mo": 3.16, "Mo–Si": 2.44, "Si–Si": 2.26}, "bulk": {"Mo–Mo": 3.2, "Mo–Si": 2.6, "Si–Si": 2.58}}}, "structure_at_1.22_guests_per_nm2": {"guest's_place_among_the_atoms_between_counted_from_0": 61, "repeat_in_the_plane_A": [[9.056, 0.0, 0.0], [4.528, 9.0347, 0.0]], "lower_crystal": {"fills_the_heights_below_A": 3.788, "vectors_A": [[0.0, 4.5174, 0.0], [-4.528, 0.0, 0.0], [2.264, 1.1347, 1.9591]], "atoms_A": [["Mo", 5.659, 11.846, 4.111], ["Si", 5.659, 9.577, 5.424], ["Si", 5.659, 7.349, 6.715]]}, "atoms_between_A": [["Mo", 10.187, 2.808, 4.107], ["Mo", 5.659, 2.808, 4.106], ["Mo", 10.187, 7.326, 4.106], ["Mo", 5.659, 7.326, 4.108], ["Si", 3.396, 6.208, 4.756], ["Si", 7.923, 6.208, 4.756], ["Si", 7.924, 1.69, 4.757], ["Si", 3.395, 1.69, 4.755], ["Si", 1.131, 0.537, 5.431], ["Si", 5.659, 0.537, 5.419], ["Si", 10.187, 5.054, 5.417], ["Si", 5.66, 5.056, 5.421], ["Mo", 3.395, 3.937, 6.065], ["Mo", 7.924, 3.937, 6.066], ["Mo", 12.452, 8.457, 6.068], ["Mo", 7.922, 8.456, 6.066], ["Si", 5.659, 7.34, 6.722], ["Si", 10.187, 7.338, 6.715], ["Si", 10.187, 2.818, 6.717], ["Si", 5.66, 2.821, 6.716], ["Si", 3.393, 1.665, 7.389], ["Si", 3.397, 6.191, 7.397], ["Si", 7.923, 6.19, 7.397], ["Si", 7.925, 1.668, 7.4], ["Mo", 10.19, 5.067, 7.997], ["Mo", 5.656, 0.548, 8.004], ["Mo", 5.659, 5.066, 8.006], ["Mo", 1.132, 0.547, 8.029], ["Si", 3.398, 3.952, 8.681], ["Si", 7.922, 3.951, 8.685], ["Si", 7.916, 8.469, 8.698], ["Si", 12.457, 8.469, 8.7], ["Si", 10.186, 2.787, 9.341], ["Si", 10.186, 7.312, 9.347], ["Si", 5.663, 2.804, 9.356], ["Si", 5.659, 7.335, 9.373], ["Mo", 7.921, 6.198, 9.989], ["Mo", 3.396, 6.198, 9.992], ["Mo", 3.395, 1.677, 9.995], ["Mo", 7.924, 1.674, 9.996], ["Si", 10.187, 5.048, 10.53], ["Si", 5.671, 0.529, 10.532], ["Si", 5.665, 5.085, 10.557], ["Si", 1.123, 0.548, 10.68], ["Si", 3.404, 3.949, 11.343], ["Si", 7.935, 3.928, 11.344], ["Si", 7.897, 8.457, 11.371], ["Si", 12.468, 8.462, 11.386], ["Mo", 10.192, 2.855, 11.866], ["Mo", 5.67, 2.797, 11.87], ["Mo", 10.181, 7.306, 11.876], ["Mo", 5.656, 7.291, 11.919], ["Si", 3.443, 1.724, 12.616], ["Si", 3.373, 6.24, 12.733], ["Si", 7.939, 6.256, 12.739], ["Si", 8.029, 1.691, 12.756], ["Si", 5.644, 0.478, 12.938], ["Si", 10.189, 5.01, 12.946], ["Si", 5.674, 4.979, 12.952], ["Mo", 3.397, 3.999, 14.078], ["Mo", 8.007, 8.445, 14.078], ["Ni", 1.761, 1.757, 14.078], ["Si", 5.554, 8.764, 14.079], ["Mo", 7.981, 3.939, 14.078], ["Mo", 12.249, 8.395, 14.078], ["Si", 5.674, 4.979, 15.205], ["Si", 10.189, 5.01, 15.211], ["Si", 5.644, 0.478, 15.219], ["Si", 8.029, 1.691, 15.401], ["Si", 7.939, 6.256, 15.417], ["Si", 3.374, 6.24, 15.424], ["Si", 3.443, 1.724, 15.541], ["Mo", 5.657, 7.291, 16.237], ["Mo", 10.181, 7.306, 16.281], ["Mo", 5.67, 2.797, 16.287], ["Mo", 10.192, 2.855, 16.291], ["Si", 12.468, 8.462, 16.771], ["Si", 7.897, 8.457, 16.786], ["Si", 7.936, 3.928, 16.813], ["Si", 3.404, 3.949, 16.814], ["Si", 1.123, 0.548, 17.476], ["Si", 5.665, 5.085, 17.6], ["Si", 5.672, 0.529, 17.625], ["Si", 10.187, 5.048, 17.627], ["Mo", 7.924, 1.674, 18.16], ["Mo", 3.395, 1.677, 18.162], ["Mo", 3.397, 6.198, 18.165], ["Mo", 7.921, 6.198, 18.168], ["Si", 5.659, 7.335, 18.784], ["Si", 5.663, 2.804, 18.801], ["Si", 10.186, 7.311, 18.81], ["Si", 10.186, 2.787, 18.815], ["Si", 12.457, 8.469, 19.456], ["Si", 7.916, 8.469, 19.458], ["Si", 7.922, 3.951, 19.472], ["Si", 3.398, 3.952, 19.476], ["Mo", 1.132, 0.547, 20.128], ["Mo", 5.659, 5.066, 20.151], ["Mo", 5.657, 0.548, 20.153], ["Mo", 10.19, 5.067, 20.16], ["Si", 7.925, 1.668, 20.756], ["Si", 7.923, 6.19, 20.759], ["Si", 3.397, 6.191, 20.76], ["Si", 3.393, 1.665, 20.767], ["Si", 5.659, 7.34, 21.435], ["Si", 10.187, 7.338, 21.442], ["Si", 5.66, 2.821, 21.441], ["Si", 10.187, 2.818, 21.44], ["Mo", 3.395, 3.937, 22.092], ["Mo", 7.924, 3.937, 22.091], ["Mo", 7.922, 8.456, 22.09], ["Mo", 12.452, 8.457, 22.088], ["Si", 1.131, 0.537, 22.725], ["Si", 5.659, 0.537, 22.738], ["Si", 5.66, 5.056, 22.735], ["Si", 10.187, 5.054, 22.74], ["Si", 3.396, 6.208, 23.401], ["Si", 7.923, 6.208, 23.401], ["Si", 3.395, 1.69, 23.402], ["Si", 7.924, 1.69, 23.4], ["Mo", 10.187, 2.808, 24.049], ["Mo", 5.659, 2.808, 24.051], ["Mo", 5.659, 7.326, 24.049], ["Mo", 10.187, 7.326, 24.05]], "upper_crystal": {"fills_the_heights_above_A": 24.369, "vectors_A": [[0.0, -4.5174, 0.0], [4.528, 0.0, 0.0], [-2.264, -1.1347, 1.9591]], "atoms_A": [["Mo", 5.659, 5.08, 20.128], ["Si", 5.659, 7.349, 21.442], ["Si", 5.659, 9.577, 22.732]]}}, "run_times": ["r²SCAN relaxation between two leads, in our DFT code (53 atoms): 12 s on one H200.", "r²SCAN relaxation of a bicrystal and its third vector, in our DFT code, 2 runs (168 atoms): 28 to 293 s each on 32 vCPUs (AMD EPYC, AMD EPYC 9755).", "r²SCAN relaxation between two leads, in our DFT code (212 atoms): 489 s on 32 vCPUs (Intel Xeon).", "r²SCAN transmission in our DFT code (428 atoms): 2,028 s on one H100.", "PBEsol transmission in our DFT code (428 atoms): 756 s on one H100.", "LAK transmission in our DFT code (428 atoms): 2,632 s on one H100.", "r²SCAN transmission in our DFT code (107 atoms): 369 s on 32 vCPUs (AMD EPYC).", "PBEsol transmission in our DFT code (107 atoms): 233 s on 32 vCPUs (AMD EPYC).", "LAK transmission in our DFT code (107 atoms): 1,507 s on 32 vCPUs (Intel Xeon)."]}